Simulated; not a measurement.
{"formula": "GeSe", "space_group": "Pnma", "property": "a dopant's or impurity's charge states, levels and formation energy", "of": {"defect": "Be on Ge's site"}, "series": ["Guests on Ge's site in GeSe (Pnma)", "Be on Ge's site in different crystals"], "results": {"r²SCAN+rVV10": {"method": {"name": "r²SCAN+rVV10 supercell at one k-point, searched from several starting structures in PBEsol, corrected for its size, and set against HSE06's band edges, with the energies of the states that are stable or nearly so from a larger supercell of 96 atoms at four k-points", "program": "VASP 6.6.1 for the supercells and the alignment of the band edges, and our DFT code for the host's permittivities, gap in HSE06 and competing phases, with our own scripts for the search, the relaxations and the size correction", "known_error": "As it's run here, against 16 measured levels of s and p elements on a site (12 in Si or Ge), this method was 0.09 eV off on average, or 7% of the gap (34% at worst), where guessing mid-gap is 31% off. That passed our mark. It gave no value for 2 more. The tests of the method as it's run here weren't blind: the calculation, and our rules for which values count, were refined after results on those cases had been seen, though nothing was fitted to them. Formation energies were checked only for 8 interstitial 3d metals in Si, and were 0.43 eV (16%) from measured ones on average, and mostly too low.", "formation_energies": "They are VASP's, all raised by 0.01 eV, which is our DFT code's difference from it on single points at a charge of 0, each with its own elements. That is because VASP's PAW files here are lighter."}, "values": {"host_band_gap_in_HSE06_eV": 1.36, "stable_charges": [0], "transition_levels": [], "formation_energy_with_fermi_level_at_valence_band_top_eV": {"+1": 1.54, "0": 0.86, "-1": 2.68, "-2": 3.65}, "formation_energy_with_fermi_level_in_mid_gap_eV": 0.86, "growth_for_these_energies": {"favours_the_defect": "most", "chemical_potentials_from_elements_at_0_K_eV": {"Be": -1.44, "Ge": 0.0}, "in_equilibrium_with": ["the phases into which the crystal would decompose, in its place", "elemental Ge", "solid GeSe₂ from the Materials Project", "solid BeSe from the Materials Project"]}}, "bader_charges": {"method": "Bader's partition of r²SCAN+rVV10's density in our DFT code, on VASP's structures and spins, in units of e. They are usually much smaller than formal charges.", "by_the_cell's_charge": {"0": {"guest": 1.63, "atom_that_it_replaces": 0.69, "nearest_neighbours": [{"element": "Se", "count": 3, "mean_charge": -1.01, "in_the_perfect_crystal": -0.69}]}}}, "second_code": {"method": "Our DFT code repeated the stable states in r²SCAN+rVV10 as single points on VASP's structures and spins, with its own PAW files and its own energies of the elements. It then searched each for a lower electronic state, with the spin free and the atoms held. The structures, the band edges, any change in a larger supercell and any hydrogen-like estimate are taken from the first calculation, so those aren't checked.", "formation_energy_from_the_elements_in_mid_gap": {"VASP_eV": -0.59, "dft_eV": -0.58, "difference_as_percent": 2.0}, "search_by_charge": {"0": "It found no state more than 0.05 eV lower."}}}, "HSE06": {"method": {"name": "HSE06 supercell at one k-point, with the atoms relaxed from where r²SCAN+rVV10 left them after a search in PBEsol, and corrected for its size, with r²SCAN+rVV10's changes of energy in a larger supercell of 96 atoms at four k-points", "program": "Our DFT code, after the semilocal runs in VASP 6.6.1, with our own scripts for the search, the relaxations and the size correction", "known_error": "As it's run here, against 18 measured levels of s and p elements on a site (13 in Si or Ge), this method was 0.08 eV off on average, or 9% of the gap (36% at worst), and mostly too high, where guessing mid-gap is 32% off. That passed our mark. The tests of the method as it's run here weren't blind: the calculation, and our rules for which values count, were refined after results on those cases had been seen, though nothing was fitted to them."}, "values": {"host_band_gap_eV": 1.37, "stable_charges": [0], "transition_levels": []}}, "DD-RSH-CAM": {"method": {"name": "DD-RSH-CAM supercell at one k-point, with the atoms relaxed from where r²SCAN+rVV10 left them after a search in PBEsol, and corrected for its size, with r²SCAN+rVV10's changes of energy in a larger supercell of 96 atoms at four k-points", "program": "Our DFT code, after the semilocal runs in VASP 6.6.1, with our own scripts for the search, the relaxations and the size correction", "known_error": "As it's run here, against 16 measured levels of s and p elements on a site (13 in Si or Ge), this method was 0.10 eV off on average, or 10% of the gap (42% at worst), and mostly too high, where guessing mid-gap is 31% off. That passed our mark. It gave no value for 2 more. The tests of the method as it's run here weren't blind: the calculation, and our rules for which values count, were refined after results on those cases had been seen, though nothing was fitted to them."}, "values": {"host_band_gap_eV": 1.31, "stable_charges": [0], "transition_levels": []}}}, "formation_energy_from_the_elements_in_mid_gap": {"about": "The guest comes from its element at 0 K, and any atom that it replaces returns to its own, so no compound limits their chemical potentials. The Fermi level is in the middle of HSE06's gap, and each method has its own lowest charge there. The elements have r²SCAN's structures and magnetic orders in each method, but for weak moments and moves worth under 0.05 eV, and any change that r²SCAN found in a larger supercell is added in each. Unless it's noted otherwise, the r²SCAN and rev-vdW-DF2 values are VASP's, shifted by our DFT code's difference from it on single points in r²SCAN. The HSE06 value comes from the same code and supercells as its levels, with no dispersion forces. The rev-vdW-DF2 value comes from single points in VASP on r²SCAN's structures and spins, at each charge within 0.5 eV of the lowest in r²SCAN. HSE06's and rev-vdW-DF2's formation energies haven't been checked against measurements.", "r²SCAN+rVV10": {"program": "VASP, shifted towards our DFT code", "charge": 0, "energy_eV": -0.58}, "HSE06": {"program": "our DFT code", "charge": 0, "energy_eV": -0.65, "by_charge_with_fermi_level_at_valence_band_top_eV": {"0": -0.65}}, "rev-vdW-DF2": {"program": "VASP, shifted towards our DFT code", "charge": 0, "energy_eV": -0.28}, "agreement": {"on_the_sign": "they agree", "spread_eV": 0.37, "spread_as_percent_of_the_mean_size": 74}}, "explaining_quantities": {"about": "These are for the first supercell, and the charges that came out stable, except those whose energy is only an estimate. Each functional relaxes from the last one's structure, and stops once it's predicted to gain under 8 meV more (16 in r²SCAN, after its first step), so distances may be a few hundredths of an Å off its own minimum, or still the last one's. One k-point can split bonds that should be equal, by as much as 6% for a soft centre in a narrow gap, and so a splitting of that size doesn't show a real distortion. A guest's move off its site may be false too. Orbitals are Kohn–Sham ones at the supercell's one k-point, which misses the band edges, and count from that functional's own valence-band top with no correction for the cell's charge, so they aren't transition levels. The nearest atoms needn't all be bonded.", "host_band_edges_on_r²SCAN+rVV10's_structure_with_the_mean_potentials_aligned": {"r²SCAN+rVV10": {"valence_band_top_eV": 0.0, "conduction_band_bottom_eV": 1.02}, "HSE06": {"valence_band_top_eV": -0.15, "conduction_band_bottom_eV": 1.21}}, "host_static_permittivity_in_r²SCAN_principal_values": [16.9, 17.6, 22.3], "r²SCAN+rVV10": {"moments_and_shares": "within VASP's atomic spheres", "nearest_atoms_of_the_replaced_atom_Å": {"Se": [2.54, 2.55, 2.56]}, "by_charge": {"0": {"nearest_atoms_Å": {"Se": [2.16, 2.17]}, "guest_off_its_site_Å": 1.0, "largest_move_of_a_host_atom_Å": 0.11, "the_cell's_moment_μB": 0, "highest_filled_orbital": {"eV": -0.21, "percent_on_the_guest": 0}, "lowest_empty_orbital": {"eV": 1.38, "percent_on_the_guest": 1}}}}, "HSE06": {"moments_and_shares": "Hirshfeld's and Voronoi's, in our DFT code", "nearest_atoms_of_the_replaced_atom_Å": {"Se": [2.53, 2.55, 2.56]}, "by_charge": {"0": {"nearest_atoms_Å": {"Se": [2.15, 2.16]}, "guest_off_its_site_Å": 1.0, "largest_move_of_a_host_atom_Å": 0.09, "the_cell's_moment_μB": 0, "highest_filled_orbital": {"eV": -0.21, "percent_on_the_guest": 1}, "lowest_empty_orbital": {"eV": 1.72, "percent_on_the_guest": 2}}}}, "DD-RSH-CAM": {"moments_and_shares": "Hirshfeld's and Voronoi's, in our DFT code", "nearest_atoms_of_the_replaced_atom_Å": {"Se": [2.54, 2.56, 2.56]}, "by_charge": {"0": {"nearest_atoms_Å": {"Se": [2.15, 2.16]}, "guest_off_its_site_Å": 1.01, "largest_move_of_a_host_atom_Å": 0.1, "the_cell's_moment_μB": 0, "highest_filled_orbital": {"eV": -0.19, "percent_on_the_guest": 1}, "lowest_empty_orbital": {"eV": 1.67, "percent_on_the_guest": 2}}}}}, "structure": {"host": {"relaxed_in": "r²SCAN+rVV10", "relaxed_by": "our DFT code", "cell": {"a": 10.967, "b": 3.797, "c": 4.549}, "sites": [["Ge", "4c", 0.1245, 0.25, 0.1161], ["Se", "4c", 0.3517, 0.25, 0.9891]], "starting_structure": "a measured one from the Crystallography Open Database"}, "defect_in_r²SCAN+rVV10": {"supercell_vectors_Å": [[0.0, -3.797, -9.098], [0.0, -11.391, 0.0], [-10.967, 0.0, -4.549]], "the_16_nearest_atoms_from_the_guest_by_charge_Å": {"0": [["Se", 1.71, 0.01, -1.25], ["Se", -0.48, 1.83, 1.03], ["Se", -0.49, -1.83, 1.04], ["Ge", 2.02, -1.91, 1.74], ["Ge", 1.99, 1.95, 1.74], ["Se", 1.67, 0.01, 3.4], ["Ge", -0.79, -3.77, -0.62], ["Ge", -0.78, 3.78, -0.63], ["Se", -0.52, 1.89, -3.4], ["Se", -0.47, -1.91, -3.42], ["Ge", 1.99, 1.95, -2.88], ["Ge", 2.02, -1.91, -2.88], ["Se", -3.84, -0.04, 1.23], ["Ge", -0.81, 0.0, 3.98], ["Ge", -3.5, 1.87, -1.57], ["Se", 1.68, -3.78, -1.17]]}}}, "notes": {"on all the methods": ["Charges from +2 to −2 were calculated, in a supercell of 48 atoms whose images lie 9.9 Å apart. There, at one mean-value k-point, away from Γ, VASP relaxed 67 defect structures with PBEsol, and then, with r²SCAN+rVV10, the best at each charge that the defect held. A relaxation stops, often at its first step in the second functional, once it is predicted to gain under 4 meV more in the first or 8 meV in the second (16 after its first step), and that gain is counted. One that runs out of steps may have up to 50 meV left. The size correction (after Kumagai and Oba) uses a static permittivity of 17 to 22 by axis. Of the structures in PBEsol, 36 began from random distortions, at charges of 0, −1 and −2, and 16 of these came to no usable end. Where PBEsol left other forms near the best there, the lowest few were relaxed in r²SCAN+rVV10 too. Last, ten in PBEsol began from the best structure of a nearby charge. That stage found no clearly lower state that is counted. Since the first supercell's size can decide between close structures, four more of them, at charges of 0 and −2, were relaxed in r²SCAN+rVV10 in a larger one too. No clearly lower state came of that.", "An electron that might trap itself beside it wasn't sought.", "Only the nearest neighbours are listed, so longer bonds may be left out.", "Every value leaves out spin–orbit coupling, which in r²SCAN+rVV10 narrows the host's gap by 0.02 eV (2%).", "The host was relaxed with its symmetry kept. On a coarser k-mesh that both codes took, VASP's gap with the supercell's PAW files differs from our DFT code's in HSE06 by −0.004 eV (−0.3%), and in DD-RSH-CAM by +0.037 eV (+2.8%).", "DD-RSH-CAM's share of exact exchange comes from the electronic permittivity in r²SCAN, and wasn't made self-consistent. Fitted to the screening in the random-phase approximation on r²SCAN's bands, its inverse range is 1.23 Å⁻¹.", "The search can still miss a lower structure. In 91 settled defects of a random sample, twelve further random starting structures at each charge that they held lowered the least energy at some Fermi level by over 0.1 eV in 11, in r²SCAN's first supercell. The median of those falls was 0.4 eV (17% of the gap), and the largest 1.9 eV. Counting unstable charges too, 27 of 424 states fell by over 0.1 eV. This record's values include no such further random structures.", "To scale any error here, 0.1 eV is 7.4% of this crystal's gap in HSE06. The tests and other runs of ours that the methods' notes cite mostly used earlier builds of the programs."], "on r²SCAN+rVV10": ["Aligned by the mean electrostatic potential, HSE06's valence-band top lies 0.15 eV below r²SCAN+rVV10's, and its conduction-band bottom 0.19 eV above r²SCAN+rVV10's, whose gap is 1.02 eV with the supercell's settings. Unless it is said below, a deep level stays put while those edges move, so its depth changes by that edge's shift.", "With r²SCAN+rVV10, VASP also relaxed the states that are stable or nearly so in a larger supercell, of 96 atoms whose images lie 14.2 Å apart, and corrected them likewise. That changed their energies by +0.07 eV at 0, +0.16 eV at −1 and +0.37 eV at −2. In that cell they and the perfect crystal were last relaxed with four k-points in place of one, which by itself changed their energies by up to 0.03 eV. The results include those changes, while the structures are the first cell's. Any other charge takes the change of the nearest one that was repeated. Counting from the valence-band top, the first cell alone gave (0/−2) at 1.25 eV.", "The defect is neutral at every Fermi level, with no level in the gap. No negative state was found to be stable in the gap (though the crossing (0/−2) lies only 0.04 eV inside the conduction band).", "At a charge of −2 it or the atoms near it can rearrange, but the best such structure that was found misses being stable by 0.08 eV where it comes nearest: it has 3 Se at 2.20 to 2.32 Å and 1 Ge at 2.39 Å, where Ge had 3 Se at 2.56 Å, and lies 0.5 Å off the site, and one Ge atom has moved 1.7 Å towards the defect's site.", "These energies put the crystal 12 meV per atom above its competing phases of other formulas, which is within the functional's error, so it is taken as level with them, which narrows the chemical potentials' range or fixes them.", "At a charge of +2 and +1, where it isn't stable, the last carriers may be the band's own, which only so small a cell holds near the defect.", "The chemical potentials rest on energies at 0 K in r²SCAN+rVV10, by our DFT code, of the elements, the host and any competing phases, each relaxed within its symmetry and searched for lower magnetic states in small cells. Those phases were picked from lists of known and predicted crystals by earlier calculations and learned potentials' estimates, so one may have been missed. Unmeasured cells that seem to be only the host with a little of the guest weren't counted."], "on HSE06": ["Our DFT code then relaxed the perfect cell and five of the defect's structures in HSE06, on the same lattice but without dispersion forces. The perfect cell's atoms moved by up to 0.01 Å, which gained 0.01 eV, and the defect's structures were given the same moves beforehand. The valence-band top and the gap of 1.37 eV are HSE06's by our DFT code for the crystal's own cell, whose atoms were relaxed likewise, but on a k-mesh and with its symmetry kept. That widened the gap by 0.01 eV.", "At each structure's end our DFT code searched for a lower electronic state, with the net spin free. The atoms were held in that search, so it can miss a state that is lower only once they have moved. For the states that count it found none more than 0.03 eV lower.", "With r²SCAN+rVV10, VASP also relaxed the states that are stable or nearly so in a larger supercell, of 96 atoms whose images lie 14.2 Å apart, and corrected them likewise. That changed their energies by +0.07 eV at 0, +0.16 eV at −1 and +0.37 eV at −2. In that cell they and the perfect crystal were last relaxed with four k-points in place of one, which by itself changed their energies by up to 0.03 eV. HSE06 wasn't run in that cell, and its energies at those charges are given the same changes. Any other charge takes the change of the nearest one that was repeated.", "The defect is neutral at every Fermi level, with no level found in the gap. No positive state was found to be stable in the gap. No negative state was found to be stable in the gap (though the crossing (0/−2) lies only 0.11 eV inside the conduction band).", "Counting from the valence-band top, the study from r²SCAN+rVV10's energies, in HSE06's gap of 1.36 eV on r²SCAN's structure, has no level in the gap.", "At a charge of −2 it can rearrange, but the best such structure that was found misses being stable by 0.23 eV where it comes nearest: it has 3 Se at 2.19 to 2.30 Å and 1 Ge at 2.36 Å, where Ge had 3 Se at 2.55 Å, and lies 0.5 Å off the site, and one Ge atom has moved 1.7 Å towards the defect's site.", "The defect's own relaxation in HSE06 gained 0.03 eV at +2, 0.03 eV at +1, 0.02 eV at 0, 0.03 eV at −1 and 0.04 eV at −2."], "on DD-RSH-CAM": ["Our DFT code then relaxed the perfect cell and five of the defect's structures in DD-RSH-CAM, on the same lattice but without dispersion forces. The perfect cell's atoms moved by up to 0.01 Å, which gained 0.00 eV, and the defect's structures were given the same moves beforehand. The valence-band top and the gap of 1.31 eV are DD-RSH-CAM's by our DFT code for the crystal's own cell, whose atoms were relaxed likewise, but on a k-mesh and with its symmetry kept. That hardly changed the gap. DD-RSH-CAM's share of exact exchange falls from 100% at short range to 8% at long range, which is the inverse of the crystal's electronic permittivity, and is half way between at 0.4 Å.", "At each structure's end our DFT code searched for a lower electronic state, with the net spin free. The atoms were held in that search, so it can miss a state that is lower only once they have moved. For the states that count it found none more than 0.03 eV lower.", "With r²SCAN+rVV10, VASP also relaxed the states that are stable or nearly so in a larger supercell, of 96 atoms whose images lie 14.2 Å apart, and corrected them likewise. That changed their energies by +0.07 eV at 0, +0.16 eV at −1 and +0.37 eV at −2. In that cell they and the perfect crystal were last relaxed with four k-points in place of one, which by itself changed their energies by up to 0.03 eV. DD-RSH-CAM wasn't run in that cell, and its energies at those charges are given the same changes. Any other charge takes the change of the nearest one that was repeated.", "The defect is neutral at every Fermi level, with no level found in the gap. No positive state was found to be stable in the gap (though the crossing (+1/0) lies only 0.44 eV inside the valence band). No negative state was found to be stable in the gap (though the crossing (0/−2) lies only 0.15 eV inside the conduction band).", "Counting from the valence-band top, the study from r²SCAN+rVV10's energies, in HSE06's gap of 1.4 eV, has no level in the gap.", "At a charge of −2 it can rearrange, but the best such structure that was found misses being stable by 0.30 eV where it comes nearest: it has 3 Se at 2.19 to 2.31 Å and 1 Ge at 2.37 Å, where Ge had 3 Se at 2.56 Å, and lies 0.5 Å off the site, and one Ge atom has moved 1.7 Å towards the defect's site.", "The defect's own relaxation in DD-RSH-CAM gained 0.02 eV at +2, 0.02 eV at +1, 0.02 eV at 0, 0.03 eV at −1 and 0.03 eV at −2."]}, "run_times": ["HSE06 single point, with a search for lower states, in our DFT code (48 atoms): 141 s on 8 vCPUs (AMD EPYC).", "HSE06 relaxation, with a search for lower states, in our DFT code, 6 runs (48 atoms): 84 to 509 s each on 8 vCPUs (AMD EPYC, Intel Xeon).", "HSE06 band edges of the host in our DFT code (8 atoms): 8 s on 16 vCPUs (AMD EPYC).", "HSE06 relaxation of the host's own cell in our DFT code (8 atoms): 38 s on 8 vCPUs (Intel Xeon).", "HSE06 band edges of the host in our DFT code (8 atoms): 20 s on 8 vCPUs (AMD EPYC).", "DD-RSH-CAM single point, with a search for lower states, in our DFT code (48 atoms): 209 s on 8 vCPUs (AMD EPYC).", "DD-RSH-CAM relaxation, with a search for lower states, in our DFT code, 6 runs (48 atoms): 121 to 1,701 s each on 8 vCPUs (AMD EPYC, Intel Xeon).", "DD-RSH-CAM band edges of the host in our DFT code (8 atoms): 10 s on 16 vCPUs (AMD EPYC).", "DD-RSH-CAM relaxation of the host's own cell in our DFT code (8 atoms): 96 s on 8 vCPUs (Intel Xeon).", "DD-RSH-CAM band edges of the host in our DFT code (8 atoms): 53 s on 8 vCPUs (Intel Xeon).", "HSE06 single point of a reference in our DFT code, 2 runs (2 atoms): 12 to 16 s each on 8 vCPUs (AMD EPYC).", "r²SCAN+rVV10 single point, with a search for lower states, in our DFT code, 2 runs (48 atoms): 36 to 86 s each on 8 vCPUs (AMD EPYC, Intel Xeon).", "r²SCAN+rVV10 single point of a reference in our DFT code, 2 runs (2 atoms): 3 to 4 s each on 8 vCPUs (AMD EPYC)."]}